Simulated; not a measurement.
{"formula": "Sr2Rh4ZnGe3", "space_group": "P-4m2", "property": "optical response and colour of a metal", "method": {"name": "r²SCAN", "program": "dft", "known_error": "In our tests on 21 metals, its reflectance near 633 nm missed the measured one by 4 percentage points in the median, but by 19 to 28 in copper, TiN and AuAl₂, and in an earlier test by 38 in VN."}, "notes": ["The spectrum is that of independent particles, without local fields or spin–orbit coupling. The free electrons' damping isn't calculated, but taken as 0.1 eV. The transitions between bands are smeared by 0.1 eV, and their lifetimes, which would smooth peaks and dips, are left out.", "A reflectance is a flat surface's at normal incidence, and the colour is that of its mirror reflection in daylight. They and ε are means over polarisations. The film is free-standing and has that mean ε, and the sunlight is AM1.5G. The sphere is far smaller than the wavelength, and a value for a range is a mean over photon energy.", "The lowest plasmon is taken as the first energy at which ε₁ rises through zero with an ε₂ under 2, or under 5 if that zero is sharp. The strongest peak of energy loss can lie far higher. Over 8 eV ε₁ often grazes zero, so the plasmon can be many eV wide, and another zero could have counted. Its energy hasn't been tested against measurement."], "values": {"unscreened_plasma_energy_of_free_electrons_eV": 3.85, "least_unscreened_plasma_energy_over_polarisations_eV": 3.08, "polarisation_of_plasmon_and_onset": "across c", "lowest_plasmon_eV": 13.81, "interband_onset_eV": null, "reflectance_percent": {"450 nm": 53, "550 nm": 54, "633 nm": 57, "650 nm": 57}, "permittivity_at_633_nm": {"ε1": -4.0, "ε2": 17}, "interband_ε2": {"0.5 eV": 70, "0.75 eV": 48, "1 eV": 34, "1.25 eV": 28, "1.5 eV": 22, "2 eV": 17, "3 eV": 8.9, "5 eV": 4.7}, "plasmonic_quality_−ε1/ε2_at_633_nm": 0.23, "colour_CIELAB": {"L*": 79, "a*": 1, "b*": 2, "C*": 3}, "sunlight_absorbed_by_an_opaque_piece_percent": 40, "daylight_through_a_10_nm_film_percent": 29, "width_of_hyperbolic_range_eV": 0.0, "absorption_of_a_small_sphere_in_water_um2_per_um3": {"400 to 700 nm": 22, "700 to 1350 nm": 5.6}, "mean_interband_ε2_from_800_to_2500_nm": 39}, "structure": {"cell": {"a": 4.269, "c": 10.209}, "sites": [["Sr", "2g", 0, 0.5, 0.2512], ["Rh", "1a", 0, 0, 0], ["Rh", "1b", 0.5, 0.5, 0], ["Rh", "2g", 0, 0.5, 0.6287], ["Zn", "1c", 0.5, 0.5, 0.5], ["Ge", "1d", 0, 0, 0.5], ["Ge", "2g", 0, 0.5, 0.8757]], "relaxed_in": "r²SCAN", "starting_structure": "a calculated one from the Alexandria database"}, "ground_state": {"method": "r²SCAN", "program": "dft", "energy_above_hull_meV_per_atom": 10, "magnetic_order": "none"}, "notes_on_the_results": {"notes": ["The free electrons' plasma energy is 3.85 eV (4.2 across c and 3.1 along c). The plasmon is given for light polarised across c, where the crystal conducts best. That polarisation's ε₁ first rises through zero at 1.23 eV, but with an ε₂ of 24 that is too damped to count as a plasmon. The lowest zero that is sharp, or has little loss, is the plasmon at 13.81 eV.", "Up to 8 eV, the mean ε₂ of the transitions between bands has a local peak of 70 at 0.5 eV. For light polarised across c, the ε₂ of the transitions between bands is already over 1 at 0.3 eV, the lowest energy that is looked at, so no onset is given. A clear window, in which it stays under 1 just above the plasmon, is looked for only where the plasmon lies under 5 eV.", "At 633 nm, depending on the polarisation, it reflects 56% across c and 59% along c, a contrast of 3 points.", "The absorption of a small sphere of it in water has no strong, clear peak between 0.5 and 5 eV, but rises to 66 μm² per μm³ by 5 eV. The sphere's plasmon needs ε₁ near −3.5 and a small ε₂.", "From 3.76 eV to 4.81 eV, ε₁ is negative for one polarisation and positive for another, and that is the widest of several such stretches. But to count as hyperbolic it has to be larger in size than ε₂ in both, and no such range is 0.05 eV wide. Within that stretch it comes nearest at 4.08 eV, where ε is −2.1 + 5.5i across c and 1.3 + 5.3i along c."]}, "run_times": {"this_property": ["r²SCAN single point with independent-particle optics (10 atoms, 294 k-points, 147-point k-mesh for the optics, 160 bands, k·p interpolation between the k-points): 1.8 min on 4 vCPUs (AMD EPYC)."]}}